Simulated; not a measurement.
{"formula": "Ca3Ag8Al", "space_group": "R3m", "property": "optical response and colour of a metal", "method": {"name": "r²SCAN", "program": "dft", "known_error": "In our tests on 21 metals, its reflectance near 633 nm missed the measured one by 4 percentage points in the median, but by 19 to 28 in copper, TiN and AuAl₂, and in an earlier test by 38 in VN."}, "notes": ["The spectrum is that of independent particles, without local fields or spin–orbit coupling. The free electrons' damping isn't calculated, but taken as 0.1 eV. The transitions between bands are smeared by 0.1 eV, and their lifetimes, which would smooth peaks and dips, are left out.", "A reflectance is a flat surface's at normal incidence, and the colour is that of its mirror reflection in daylight. They and ε are means over polarisations. The film is free-standing and has that mean ε, and the sunlight is AM1.5G. The sphere is far smaller than the wavelength, and a value for a range is a mean over photon energy.", "r²SCAN puts the filled d bands of Ag too high, so any transitions from them begin too low, in a true metal by some tenths of an eV.", "The lowest plasmon is taken as the first energy at which ε₁ rises through zero with an ε₂ under 2, or under 5 if that zero is sharp. The strongest peak of energy loss can lie far higher. Over 8 eV ε₁ often grazes zero, so the plasmon can be many eV wide, and another zero could have counted. Its energy hasn't been tested against measurement."], "values": {"unscreened_plasma_energy_of_free_electrons_eV": 3.87, "least_unscreened_plasma_energy_over_polarisations_eV": 3.5, "polarisation_of_plasmon_and_onset": "along c", "lowest_plasmon_eV": 9.22, "interband_onset_eV": null, "reflectance_percent": {"450 nm": 60, "550 nm": 70, "633 nm": 75, "650 nm": 76}, "permittivity_at_633_nm": {"ε1": -14, "ε2": 10}, "interband_ε2": {"0.5 eV": 125, "0.75 eV": 77, "1 eV": 39, "1.25 eV": 24, "1.5 eV": 16, "2 eV": 9.3, "3 eV": 5.2, "5 eV": 3.4}, "plasmonic_quality_−ε1/ε2_at_633_nm": 1.4, "colour_CIELAB": {"L*": 87, "a*": 0, "b*": 8, "C*": 8}, "sunlight_absorbed_by_an_opaque_piece_percent": 25, "daylight_through_a_10_nm_film_percent": 40, "width_of_hyperbolic_range_eV": 0.0, "absorption_of_a_small_sphere_in_water_um2_per_um3": {"400 to 700 nm": 30, "700 to 1350 nm": 3.4}, "mean_interband_ε2_from_800_to_2500_nm": 51}, "structure": {"cell": {"a": 5.602, "c": 27.732}, "sites": [["Ca", "3a", 0, 0, 0], ["Ca", "3a", 0, 0, 0.1296], ["Ca", "3a", 0, 0, 0.5178], ["Ag", "3a", 0, 0, 0.3186], ["Ag", "3a", 0, 0, 0.8191], ["Ag", "9b", 0.1671, 0.8329, 0.4013], ["Ag", "9b", 0.1675, 0.8325, 0.903], ["Al", "3a", 0, 0, 0.6395]], "relaxed_in": "r²SCAN", "starting_structure": "a calculated one from the Alexandria database"}, "ground_state": {"method": "r²SCAN", "program": "dft", "energy_above_hull_meV_per_atom": 77, "magnetic_order": "none"}, "notes_on_the_results": {"notes": ["The free electrons' plasma energy is 3.87 eV (3.5 across c and 4.5 along c). The plasmon is given for light polarised along c, where the crystal conducts best. That polarisation's ε₁ first rises through zero at 5.83 eV, but with an ε₂ of 3.0 that is too damped to count as a plasmon. With such a loss a zero counts only if its width is under a fifth of its energy, and this one's width is 2.73 eV. The lowest zero that is sharp, or has little loss, is the plasmon at 9.22 eV.", "For light polarised along c, the ε₂ of the transitions between bands is already over 1 at 0.3 eV, the lowest energy that is looked at, so no onset is given. A clear window, in which it stays under 1 just above the plasmon, is looked for only where the plasmon lies under 5 eV.", "Between 0.5 and 5 eV, a small sphere of it in water absorbs with its most prominent peak at 3.92 eV, where its cross-section for each volume is 103 μm² per μm³ and ε is −2.4 + 3.3i for the polarisation that absorbs most. The sphere's plasmon needs ε₁ near −3.5 and a small ε₂."]}, "run_times": {"this_property": ["r²SCAN single point with independent-particle optics (12 atoms, 256 k-points, 181 bands, k·p interpolation between the k-points): 3.5 min on 4 vCPUs (Intel Xeon)."]}}